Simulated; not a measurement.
{"formula": "RbKNaH3", "space_group": "P2_1/m", "property": "electric field gradients and quadrupole couplings", "method": {"name": "r²SCAN", "program": "dft", "known_error": "In our tests on 74 crystals, 83 quadrupole couplings of various elements lay typically 10% from the measured ones, and within 25% four times in five, though small ones can be far off."}, "notes": ["The gradients are for atoms at rest. Vzz is the tensor's principal value of largest size. A coupling is the size of eQVzz/h, for the isotope's tabulated quadrupole moment Q (Stone, IAEA, INDC(NDS)-0833, 2021). A site's number counts its element's sites in the structure's order.", "Our tests had no ²H.", "The remaining notes are on the crystal's structure and ground state.", "The gap in r²SCAN is typically 20 to 30% too narrow, by our tests."], "values": {"sites": {"Rb": {"Vzz_1e21_V_per_m2": 3.03, "asymmetry": 0.5, "isotope": "87Rb", "quadrupole_coupling_size_MHz": 9.78, "highest_NQR_line_MHz": 5.09}, "K": {"Vzz_1e21_V_per_m2": -0.97, "asymmetry": 0.11, "isotope": "39K", "quadrupole_coupling_size_MHz": 1.42, "highest_NQR_line_MHz": 0.71}, "Na": {"Vzz_1e21_V_per_m2": -0.25, "asymmetry": 0.37, "Vzz_axis": "along c", "isotope": "23Na", "quadrupole_coupling_size_MHz": 0.629, "highest_NQR_line_MHz": 0.322}, "H1": {"Vzz_1e21_V_per_m2": 0.021, "asymmetry": 0.31, "isotope": "2H", "quadrupole_coupling_size_MHz": 0.0015, "highest_NQR_line_MHz": 0.0012}, "H2": {"Vzz_1e21_V_per_m2": 0.066, "asymmetry": 0.2, "isotope": "2H", "quadrupole_coupling_size_MHz": 0.0046, "highest_NQR_line_MHz": 0.0037}, "H3": {"Vzz_1e21_V_per_m2": 0.072, "asymmetry": 0.16, "isotope": "2H", "quadrupole_coupling_size_MHz": 0.005, "highest_NQR_line_MHz": 0.0039}}}, "structure": {"cell": {"a": 6.693, "b": 3.926, "c": 9.725, "beta": 101.05}, "sites": [["Rb", "2e", 0.1542, 0.25, 0.1839], ["K", "2e", 0.7368, 0.25, 0.4469], ["Na", "2e", 0.3707, 0.25, 0.8602], ["H", "2e", 0.0635, 0.25, 0.6763], ["H", "2e", 0.5411, 0.25, 0.675], ["H", "2e", 0.7083, 0.25, 0.0313]], "relaxed_in": "r²SCAN", "starting_structure": "a calculated one from the Alexandria database"}, "ground_state": {"method": "r²SCAN", "program": "dft", "energy_above_hull_meV_per_atom": 22, "magnetic_order": "none"}, "run_times": {"this_property": ["r²SCAN single point with electric field gradients (12 atoms, 150 k-points): 16 s on 4 vCPUs (Intel Xeon)."]}}